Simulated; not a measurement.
{"formula": "CuMgAuO4", "space_group": "Imma", "property": "orbital make-up of the electronic states", "method": {"name": "r²SCAN+U (U = 3 eV on Cu), with Löwdin's projections of the states", "program": "our DFT code", "known_error": "In our tests on eleven compounds of Cr to Ni, VASP's U, which acts on other orbitals than our DFT code's, gave the d states 1 to 9 points more of the valence edge, in one made the lowest empty state another band's, and moved the d states' centre up by up to 0.4 eV and the anion's p down by up to 0.6 in the five where those were compared, while another choice of orbitals often changes a share by 10 to 60% of itself."}, "notes": ["Our DFT code projects the states on free atoms' orbitals, made orthogonal by Löwdin's method, and our own script averages over energy, so counts and shares are approximate.", "A shell's centre is the mean energy of the middle 80% of its filled states, over all its element's atoms, and its marks are the means around their 10% and 90% points. Its count includes its share of the bonds, so a formally empty shell has one too.", "What a shell has below the lowest energy that is counted, as in the 2s bands of N, O and F, is left out, so its count can be short.", "Energies are from the valence-band top, and states are counted down to −12 eV. A shell may have gaps between its marks, so its centre is a mean and needn't be a level. Weight in a distant band can pull a mark far out, and the centre too.", "The U lowers the filled states of the shell that it acts on and raises the empty ones, so these figures depend on its size.", "The shares of the highest filled and the lowest empty state are means over any states that are degenerate with them. Those within 0.3 eV can differ, since a flatter band nearby can outweigh that state.", "The rest of the states lies in shells that aren't named, such as most elements' outer s, or in no orbital, as between the atoms. Most metals' empty p shells aren't projected on, so their neighbours' counts and shares take in part of that weight.", "These states are calculated without spin–orbit coupling, which would split Au 5d.", "The remaining notes are on the crystal's structure and ground state.", "r²SCAN+U puts Cu's and Ag's filled d levels too high, so such a compound's gap is typically 0.8 to 1.5 eV too narrow, and can close."], "structure": {"cell": {"a": 5.461, "b": 5.792, "c": 11.777}, "sites": [["Cu", "4c", 0.25, 0.25, 0.25], ["Mg", "4e", 0, 0.25, 0.6431], ["Au", "4a", 0, 0, 0], ["O", "8h", 0, 0.0393, 0.2643], ["O", "8i", 0.2376, 0.25, 0.9677]], "relaxed_in": "r²SCAN+U (U = 3 eV on Cu)", "starting_structure": "a calculated one from the Alexandria database"}, "values": {"filled_shells": {"Cu 3d": {"electrons_per_atom": 9.0, "centre_eV": -4.82, "lower_mark_eV": -6.5, "upper_mark_eV": -2.7}, "Au 5d": {"electrons_per_atom": 8.7, "centre_eV": -4.11, "lower_mark_eV": -7.0, "upper_mark_eV": -1.2}, "O 2p": {"electrons_per_atom": 5.1, "centre_eV": -3.39, "lower_mark_eV": -6.5, "upper_mark_eV": -1.0}}, "shares_within_0.3_eV_of_the_valence_band_top_percent": {"O 2p": 68, "Au 5d": 28, "Cu 3d": 1, "the rest": 3}, "shares_within_0.3_eV_of_the_conduction_band_bottom_percent": {"O 2p": 51, "Cu 3d": 40, "Au 5d": 1, "the rest": 8}, "shares_of_the_highest_filled_state_percent": {"O 2p": 68, "Au 5d": 28, "the rest": 4}, "shares_of_the_lowest_empty_state_percent": {"O 2p": 48, "Cu 3d": 41, "Au 5d": 1, "the rest": 10}}, "ground_state": {"method": "r²SCAN+U", "program": "our DFT code", "energy_above_hull_meV_per_atom": 122, "magnetic_order": "none"}, "run_times": {"this_property": ["Our DFT code, r²SCAN+U single point with density of states (14 atoms, 6×6×6 k-mesh, 11×11×11 k-mesh for the density of states): 42 s on 16 vCPUs (Intel Xeon)."]}}